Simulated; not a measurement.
{"formula": "C8H6O5Pb", "space_group": "P2_1/c", "property": "band gap", "method": {"name": "HSE06, without phonons or spin–orbit coupling, but for the values that name the coupling", "program": "dft", "known_error": "In our tests on crystals other than halides to which it gave 4 to 6 eV, HSE06 missed 14 measured band gaps by 0.4 eV on average, nearly always too narrow, and 28 edges of absorption by as much, either way."}, "notes": ["The change that spin–orbit coupling makes to the gap is from HSE06 made self-consistent with it."], "structure": {"cell": {"a": 10.627, "b": 7.429, "c": 10.901, "beta": 109.09}, "sites": [["Pb", "4e", 0.0348, 0.0289, 0.2021], ["H", "4e", 0.0804, 0.0948, 0.589], ["H", "4e", 0.0741, 0.6362, 0.9808], ["H", "4e", 0.323, -0.0015, 0.2163], ["H", "4e", 0.3422, 0.72, 0.95], ["H", "4e", 0.4179, 0.2254, 0.4138], ["H", "4e", 0.4388, 0.5041, 0.1478], ["C", "4e", 0.2158, 0.1141, 0.9706], ["C", "4e", 0.2338, 0.6326, 0.2068], ["C", "4e", 0.3559, 0.1377, 0.057], ["C", "4e", 0.3766, 0.642, 0.29], ["C", "4e", 0.3959, 0.063, 0.181], ["C", "4e", 0.4164, 0.7211, 0.4133], ["C", "4e", 0.4501, 0.2193, 0.011], ["C", "4e", 0.4715, 0.5653, 0.2431], ["O", "4e", 0.0032, 0.1598, 0.5983], ["O", "4e", 0.1407, 0.0097, 0.0091], ["O", "4e", 0.1469, 0.7005, 0.2506], ["O", "4e", 0.1758, 0.1863, 0.8602], ["O", "4e", 0.2065, 0.5567, 0.0978]], "relaxed_in": "r²SCAN+rVV10", "starting_structure": "a measured one from the Crystallography Open Database"}, "values": {"band_gap_eV": 4.16, "gap_type": "direct", "valence_top_at": "Γ", "conduction_bottom_at": "Γ", "least_direct_gap_eV": 4.16, "band_gap_with_spin_orbit_eV": 4.13, "least_direct_gap_with_spin_orbit_eV": 4.13}, "ground_state": {"method": "r²SCAN+rVV10", "program": "dft", "energy_above_hull_meV_per_atom": 134, "band_gap_eV": 3.39, "band_gap_with_spin_orbit_eV": 3.36, "magnetic_order": "none"}, "run_times": {"this_property": ["HSE06 single point with band energies, 2 runs (80 atoms): 24 s (9 k-points, bands at 1 k-point) and 38 s (8 k-points, bands at 5 k-points) on 32 vCPUs (AMD EPYC).", "HSE06+SOC single point with band energies (80 atoms, 9 k-points, bands at 1 k-point): 3.0 min on 32 vCPUs (AMD EPYC).", "Together these used 2.2 vCPU-hours."]}}